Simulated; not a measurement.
{"formula": "KGaH4", "space_group": "Pnma", "property": "point defect", "of": {"defect": "interstitial Cu"}, "method": {"name": "r²SCAN supercell at one k-point, searched from several starting structures in PBEsol, corrected for its size, and set against HSE06's band edges", "program": "VASP 6.6.1, with our DFT code for the band edges and the permittivity, and pydefect 0.10.1 for the correction", "known_error": "Twenty-nine levels of Ti to Cu, nearly all in tetrahedral semiconductors, were 0.2 eV from measured ones on average, but both in gaps of over 3.5 eV were 0.8 too high; formation energies were 0.5 eV off for Schottky and Frenkel pairs, nearly all in halides, and a like calculation of neutral oxygen vacancies was 0.8 eV off."}, "notes": ["Charges from +3 to −3 were calculated, in a supercell of 96 atoms whose images lie 11.5 Å apart. There, at one mean-value k-point, away from Γ, VASP relaxed 13 defect structures with PBEsol, and then, with r²SCAN, the best at each charge that the defect held. A relaxation stops, often at its first step in the second functional, once it is predicted to gain under 4 meV more in the first or 8 meV in the second, and that gain is counted. One that runs out of steps may have up to 50 meV left. The size correction (after Kumagai and Oba) uses a static permittivity of 6.0 to 8.2 by axis.", "Each charge's spin was chosen at a k-point that splits degenerate levels, and in PBEsol unless another came close there, so a higher one may be the true one. Only its likeliest places were calculated, so a lower one may have been missed. Only the nearest neighbours are listed, so longer bonds may be left out.", "The remaining notes are on the crystal's structure and ground state.", "The gap in r²SCAN is typically 20 to 30% too narrow, by our tests."], "caution": "Some of these results are doubtful; see the notes after them.", "structure": {"cell": {"a": 8.944, "b": 5.511, "c": 7.213}, "sites": [["K", "4c", 0.1793, 0.25, 0.1651], ["Ga", "4c", 0.0668, 0.25, 0.6905], ["H", "4c", 0.1998, 0.25, 0.546], ["H", "4c", 0.4078, 0.25, 0.904], ["H", "8d", 0.0835, 0.0175, 0.8198]], "relaxed_in": "r²SCAN", "starting_structure": "a measured one, of the deuterated compound, from the Crystallography Open Database"}, "values": {"stable_charges": null, "transition_levels": null, "formation_energy_with_fermi_level_at_valence_band_top_eV": null, "formation_energy_with_fermi_level_in_mid_gap_eV": null}, "ground_state": {"method": "r²SCAN", "program": "our DFT code", "energy_above_hull_meV_per_atom": 0, "magnetic_order": "none"}, "notes_on_the_results": {"notes": ["The band edges are HSE06's, by our DFT code, 6.2 eV apart. Aligned by the mean electrostatic potential, HSE06's valence-band top lies 0.43 eV below r²SCAN's, and its conduction-band bottom 0.26 eV above r²SCAN's, whose gap is 5.54 eV with the supercell's settings. Unless it is said below, a deep level stays put while those edges move, so its depth changes by that edge's shift.", "The defect's levels aren't settled, since at a charge of +3 and −3 the whole cell rearranged. Started from the same rearrangement, the perfect supercell gains nothing that matters in PBEsol, so the rearrangement is the defect's own, and reaches too far for this cell.", "The study goes on without counting those runs of the defect, so none of the numbers below is settled. That leaves no calculated state at a charge of +3 and −3, though one there may be stable. It may lie far lower, so any formation energy below may be far too high, and any charge beyond those that were calculated is a guess. As the Fermi level rises through the gap, the defect's charge goes from +2 to +1, then 0, then −1, then −2. (+2/+1) lies 1.03 eV above the valence-band top and 5.21 eV below the conduction-band bottom. (+1/0) lies 4.73 eV above the valence-band top and 1.51 eV below the conduction-band bottom. (0/−1) lies 4.98 eV above the valence-band top and 1.26 eV below the conduction-band bottom. (−1/−2) lies 5.60 eV above the valence-band top and 0.64 eV below the conduction-band bottom.", "At a charge of +1, it has 5 H at 1.65 to 1.87 Å, and 3 H atoms have moved 0.7 to 0.8 Å towards it. At a charge of 0, with one unpaired electron and 41% of the atoms' spin on one Cu, it has 3 H at 1.68 to 1.75 Å, and one H atom has moved 0.7 Å off its site. At a charge of +2, with one unpaired electron and 48% of the atoms' spin on one Cu, it has 5 H at 1.64 to 1.72 Å, and 3 H atoms have moved 0.8 to 0.9 Å towards it. At a charge of −1, it has 3 H at 1.77 to 1.88 Å, and one H atom has moved 0.8 Å away from it. At a charge of −2, with one unpaired electron and 57% of the atoms' spin on two Ga and one Cu, it has 3 H at 1.56 to 1.87 Å, and 2 H atoms have moved 1.1 to 1.3 Å off their sites.", "Formation energy, not settled: 1.13 eV with the Fermi level in mid-gap (−3.02 eV at the valence-band top and 0.84 eV at the conduction-band bottom), under the conditions of growth that favour the defect most, with a chemical potential, counted from the element at 0 K, of 0.00 eV for Cu, in equilibrium with elemental Cu. Where the energy is below zero, the defect would form until it had moved the Fermi level.", "At a charge of 0 the defect can capture a hole from the valence-band top, which frees 4.73 eV. Its luminescence isn't settled, since its levels aren't, so these numbers are only for information. The atoms then move, by 8.4 amu^½ Å in mass-weighted distance, and give 1.24 eV to phonons, so the emission peaks at 3.49 eV. Of that relaxation, 0.37 eV is the correction for the cell's size, mostly for the ions' polarisation beyond it. The motion and its forces are only those within the cell. By the forces that set off that motion, the phonons' mean energy is 71 meV, and so the Huang–Rhys factor is 18. That makes the band 0.70 eV wide at half its height in the cold, and 0.74 eV at 300 K. The two states' parabolas cross 2.4 eV up, which is the classical barrier to capture without light. Any error in HSE06's gap passes into these energies.", "At a charge of +3 and −3 at least one starting structure didn't settle, or rearranged the whole cell, and is left out. Where Cu has a partly filled d or f shell, its levels are less sure, since r²SCAN misplaces such a shell.", "These further numbers aren't settled. States at a charge of +3 and −3 aren't counted, since the whole cell rearranged. If they are counted, then by r²SCAN's own states, at +3, +2, +1, 0, −1, −2 and −3, (+3/+1) lies 1.74 eV above the valence-band top, and (−1/−3) lies 0.66 eV below the conduction-band bottom.", "The remaining notes are on the crystal's structure and ground state.", "An estimate puts this formula's other structure higher. It rests on a stored DFT result in ABINIT's r²SCAN, shifted by a fit to the scale of our DFT code's r²SCAN. Only the shift depends on a structure that a learned potential relaxed."]}, "run_times": {"this_property": ["Our DFT code, r²SCAN single point (24 atoms, 36 k-points): 10 s on 4 vCPUs (AMD EPYC).", "Our DFT code, HSE06 single point with band energies (24 atoms, 16 k-points, bands at 5 k-points): 77 s on 16 vCPUs (AMD EPYC).", "Our DFT code, r²SCAN single point with band energies (24 atoms, 64 k-points, bands at 4 k-points): 13 s on 4 vCPUs (AMD EPYC).", "Our DFT code, r²SCAN DFPT Γ-point phonons, permittivity and Born charges with their ground state (24 atoms, 36 k-points, further k-points of its own for the field's response): 31 s on 16 vCPUs (AMD EPYC).", "pydefect, finite-size charge corrections, 19 runs: 2 to 3 s each on 4 vCPUs, summing to 46 s.", "Its runs, timed or not, include those on the perfect crystal, and any on an element, but not those behind its hull of competing phases."]}}